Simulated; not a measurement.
{"formula": "Ba2ZnSbP", "space_group": "P2_1/m", "property": "Mössbauer parameters", "of": {"nucleus": "121Sb"}, "method": {"name": "r²SCAN+rVV10", "program": "dft", "known_error": "In our tests its isomer shifts missed 16 measured ones by 0.5 mm/s on average, and its quadrupole couplings missed 83 measured ones of various elements, three of them Sb's, by 10% in the median."}, "notes": ["The parameters are for atoms at rest. Velocities are for the γ ray of 37.13 keV. The coupling is eQVzz, for the ground level's tabulated quadrupole moment Q of −543 mb (Stone, IAEA, INDC(NDS)-0833, 2021).", "The isomer shift is against InSb, from the density at the nucleus by a straight line that is fitted to the measured shifts of 16 sites. In our tests that line put InSb itself at +0.47 mm/s, and not at zero. How well it ranks similar crystals hasn't been tested.", "Spin–orbit coupling is left out, which can move the gradients at and beside Sb. In our tests it moved some heavy elements' by next to nothing, and Bi's in Bi₂Se₃ by over half.", "The remaining notes are on the crystal's structure and ground state.", "Without spin–orbit coupling, a narrow gap in r²SCAN+rVV10 of a compound of Sb, Te, Hg or Tl can be too wide as well as too narrow."], "structure": {"cell": {"a": 7.73, "b": 4.583, "c": 9.902, "beta": 106.8}, "sites": [["Ba", "2e", 0.1944, 0.25, 0.396], ["Ba", "2e", 0.2333, 0.25, 0.9665], ["Zn", "2e", 0.5196, 0.25, 0.7391], ["Sb", "2e", 0.6732, 0.25, 0.3034], ["P", "2e", 0.8245, 0.25, 0.8259]], "relaxed_in": "r²SCAN+rVV10", "starting_structure": "a calculated one from the Alexandria database"}, "values": {"sites": {"Sb": {"isomer_shift_mm_per_s": 0.97, "quadrupole_coupling_mm_per_s": -4.78, "Vzz_1e21_V_per_m2": 10.9, "asymmetry": 0.78, "Vzz_axis": "along b"}}}, "ground_state": {"method": "r²SCAN+rVV10", "program": "dft", "energy_above_hull_meV_per_atom": 8, "magnetic_order": "none"}, "notes_on_the_results": {"notes": ["By Löwdin's projections, Sb's valence shell holds 1.64 s and 4.19 p electrons, of which the p orbital along the axis of Vzz holds 1.35 electrons, and the two across it 1.42 each on average. These counts move charge from anions to cations, so they compare only between sites with like neighbours, and to about 0.03 electron. In our tests an imbalance of under 0.2 electron followed the gradient poorly. In a few test crystals an s electron was worth about −19 mm/s of shift, and a p electron +1."]}, "run_times": {"this_property": ["r²SCAN+rVV10 single point with electric field gradients (10 atoms, 120 k-points): 9 s on 16 vCPUs (AMD EPYC).", "r²SCAN+rVV10 single point (10 atoms, 120 k-points): 13 s on 16 vCPUs (AMD EPYC).", "Together these used 5.9 vCPU-minutes."]}}